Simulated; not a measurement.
{"formula": "Si(NH2)2F2", "space_group": "C2/m", "property": "effective masses", "method": {"name": "r²SCAN+rVV10 without spin–orbit coupling or phonons, as the bare bands' conductivity masses, averaged over each edge's carriers at 300 K", "program": "The DFT code and BoltzTraP2 26.3.1", "known_error": "In our tests against HSE06 with spin–orbit coupling, r²SCAN's mean masses were 8% off for the electrons of 12 semiconductors and 13% off for the holes of nine, which were mostly too light."}, "notes": ["A carrier's mass is the harmonic mean over directions.", "The distance to the next band is the least at one k-point, among the states within 0.1 eV of the edge.", "Values are capped at 50 mₑ. A heavier mass is only rough, and the interpolation's noise can make it far too light.", "Coordinates of k are in the reciprocal axes of the conventional cell.", "The remaining notes are on the crystal's structure and ground state.", "The gap in r²SCAN+rVV10 is typically 20 to 30% too narrow, by our tests."], "values": {"electron_mass_mₑ": 0.5, "electron_masses_by_direction_mₑ": {"at 9° from [101]": 0.47, "along b": 0.5, "at 21° from c": 0.54}, "electron_density_of_states_mass_mₑ": 0.5, "effective_density_of_conduction_states_at_300_K_per_cm3": 8.8e+18, "conduction_bottom_at": "Γ", "distance_to_the_next_conduction_band_eV": 1.69, "hole_mass_mₑ": 1.3, "hole_masses_by_direction_mₑ": {"along b": 0.44, "at 31° from [101]": "over 50", "at 9° from [10−1]": "over 50"}, "hole_density_of_states_mass_mₑ": 7.6, "effective_density_of_valence_states_at_300_K_per_cm3": 5.2e+20, "valence_top_at": "zone-boundary point k = (1, 0, 0)", "distance_to_the_next_valence_band_eV": 0.28}, "structure": {"cell": {"a": 10.153, "b": 2.832, "c": 4.842, "beta": 106.04}, "sites": [["Si", "2a", 0, 0, 0], ["N", "4i", 0.3983, 0, 0.785], ["H", "4i", 0.2988, 0, 0.7913], ["H", "4i", 0.3987, 0, 0.5751], ["F", "4i", 0.1059, 0, 0.7838]], "relaxed_in": "r²SCAN+rVV10", "starting_structure": "a calculated one from the Open Quantum Materials Database"}, "ground_state": {"method": "r²SCAN+rVV10", "program": "dft", "energy_above_hull_meV_per_atom": 0, "magnetic_order": "none"}, "notes_on_the_results": {"notes": ["Holes, whose edge lies at the zone-boundary point k = (1, 0, 0): 0.44 mₑ along b, 59 at 31° from [101] and 240 at 9° from [10−1], with a harmonic mean of 1.30. Their density-of-states mass, with all bands and valleys, is 7.56 mₑ. At the edge's own wavevector, the next band lies 0.28 eV lower. Among the states within 0.1 eV of the edge, that vertical distance is no smaller."]}, "run_times": {"this_property": ["r²SCAN+rVV10 single point with band energies, 5 runs (9 atoms, 128 k-points): from 6 s (bands at 320 k-points) to 10 s (bands at 292 k-points) on 16 vCPUs (Intel Xeon), summing to 39 s.", "BoltzTraP2, band interpolation and Boltzmann transport (9 atoms, 3 bands, 766 irreducible k-points): 15 s on 4 vCPUs (AMD EPYC).", "Together these used 11 vCPU-minutes."]}}